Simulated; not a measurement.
{"formula": "PdPt3Cu2", "space_group": "P-3m1", "property": "a calculation that gave no result", "of": {"calculation": "the spins' linear response", "settings": {"transition": "Curie", "functional": "r2SCAN"}}, "method": {"name": "the spins' linear response, for the crystal as relaxed in r²SCAN", "program": "dft"}, "caution": "The crystal's structure or ground state is in some doubt; see the notes after the results.", "structure": {"cell": {"a": 2.727, "c": 13.155}, "sites": [["Pd", "1a", 0, 0, 0], ["Pt", "1b", 0, 0, 0.5], ["Pt", "2d", "1/3", "2/3", 0.1785], ["Cu", "2d", "1/3", "2/3", 0.6614]], "relaxed_in": "r²SCAN", "starting_structure": "a calculated one from the Open Quantum Materials Database"}, "ground_state": {"method": "r²SCAN", "program": "dft", "energy_above_hull_meV_per_atom": 7, "magnetic_order": "ferromagnetic", "kind_of_order_is_decided_in_this_method": false}, "notes_on_the_results": {"notes": ["The calculation in r²SCAN gave no ordering temperature. In this calculation the moments die, so there is nothing to couple.", "The remaining notes are on the crystal's structure and ground state.", "The magnetic order is undecided, since the lowest states are too close to rank with confidence. DFT often gives a metal weak moments that the real one lacks, so this one's may not be real."]}, "run_times": {"this_calculation": ["r²SCAN single point (6 atoms, 200 k-points, spin-polarised, light settings): 9 s on 4 vCPUs (AMD EPYC)."]}}